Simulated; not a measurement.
{"formula": "La5CoBi2", "space_group": "Pbam", "property": "relaxed structure and formation energy", "method": {"name": "r²SCAN+rVV10", "program": "our DFT code"}, "notes": ["A learned potential took the relaxation's first steps, and DFT finished it. No distortion of lower symmetry was looked for, except any that an order of spins or orbitals brings, so the crystal may be unstable against one.", "The values with spin–orbit coupling rest on a further run, with no atom moved. All the others leave it out. In our tests on six compounds, our DFT code and VASP differed by 0.01 eV per atom on average in the coupling's effect on the formation energy.", "The hull is built from a list of measured and predicted phases of these elements, in the same method. Most of those were relaxed by a learned potential and then loosely by DFT, which in a few left the potential's cell as it was.", "In our tests the cohesive energies of 22 transition metals missed by 0.4 eV per atom on average, and a compound carries its elements' errors in proportion.", "Without spin–orbit coupling, which lowers free atoms of Tl, Pb, Bi and Po, the cohesive energy is too high.", "The states at the Fermi level are averaged over about 0.1 eV.", "A label such as La1 counts that element's sites, in the structure's order.", "r²SCAN puts the magnetic metals Cr, Fe and Co too low in energy beside many of their compounds, so one that has been made can seem unstable, most of all where that element is among its competing phases. In our tests, the formation energies of CoSb, Co₂P, Zr₂Co, HfCo₂, FeGe, FeSi and Cr₃Si lay about 0.1 to 0.2 eV per atom above measured ones, but those of Pt's alloys with Cr or Fe (CrPt₃, FePt, FePt₃ and Fe₃Pt) lay about as far below."], "structure": {"cell": {"a": 8.36, "b": 12.666, "c": 4.77}, "sites": [["La", "2a", 0, 0, 0], ["La", "4g", 0.1059, 0.3175, 0], ["La", "4h", 0.2029, 0.5568, 0.5], ["Co", "2c", 0, 0.5, 0], ["Bi", "4h", 0.095, 0.8221, 0.5]], "relaxed_in": "r²SCAN+rVV10", "before_relaxation": {"source": "a calculated one from the Alexandria database", "space_group": "Pbam", "cell": {"a": 8.434, "b": 12.821, "c": 4.761}, "sites": [["La", "2a", 0, 0, 0], ["La", "4g", 0.1129, 0.3156, 0], ["La", "4h", 0.1967, 0.5575, 0.5], ["Co", "2c", 0, 0.5, 0], ["Bi", "4h", 0.09, 0.8229, 0.5]]}}, "values": {"formation_energy_eV_per_atom": -0.718, "energy_above_hull_meV_per_atom": 0, "cohesive_energy_eV_per_atom": 4.62, "band_gap_eV": 0.0, "states_at_fermi_level_per_eV_per_atom": 0.69, "unenhanced_sommerfeld_coefficient_mJ_per_K2_per_mol_of_atoms": 1.62, "density_g_per_cm3": 7.7, "volume_Å3_per_atom": 31.57, "magnetic_order": "none", "formation_energy_with_spin_orbit_eV_per_atom": -0.706, "band_gap_with_spin_orbit_eV": 0.0, "states_at_fermi_level_with_spin_orbit_per_eV_per_atom": 0.68, "dimensions_of_bonding": 3, "is_polar": false, "nearest_neighbours_Å": {"La–Co": 2.47, "La–Bi": 3.38}, "neighbours": {"La1": "4 Bi at 3.38 Å and 8 La (4 at 3.52, 2 at 4.02 and 2 at 4.12 Å)", "La2": "1 Co at 2.47 Å, 4 Bi (2 at 3.41 and 2 at 3.46 Å) and 6 La at 3.86 to 4.12 Å", "La3": "2 Co at 3.01 Å (105° apart), 3 Bi (1 at 3.42, 1 at 3.48 and 1 at 3.62 Å) and 7 La at 3.52 to 3.94 Å", "Co": "6 La (2 at 2.47 and 4 at 3.01 Å, the nearest two 180° apart) [octahedron, uneven bonds, angles 75 to 105°]", "Bi": "9 La at 3.38 to 3.62 Å"}, "lowest_mixture_of_other_formulas": [{"formula": "La3CoBi", "space_group": "Pnma", "share_of_atoms": 0.625, "formation_energy_eV_per_atom": -0.585, "structure_is_by_analogy": true}, {"formula": "La2Bi", "space_group": "I4/mmm", "share_of_atoms": 0.375, "formation_energy_eV_per_atom": -0.93, "structure_is_from": "the Materials Project"}], "energy_above_that_mixture_meV_per_atom": -4}, "notes_on_the_results": {"notes": ["The formation energy is relative to double hcp La, ferromagnetic fcc Co (lower in r²SCAN+rVV10 than its usual form) and rhombohedral Bi.", "No other structure of this formula was found to lie lower.", "The relaxed crystal is itself among the listed phases, one from Alexandria.", "No lower state came from starting with parallel or opposed spins. The first, coarse run had moments, which died in the relaxation."], "on_the_method": {"known_error": "On compounds with a large volume per atom in our tests, it missed measured formation enthalpies by 0.06 eV per atom and volumes by 1.7% on average. Its competing phases and elements may have used any of our builds. Put on one zero, their energies agreed within 0.13 meV per atom in nine of ten, but about one magnetic run in fifty ended in another state."}}, "run_times": {"relaxation_and_ground_state": ["The learned potential PET-OMat, first guess at the structure, which DFT may not use (16 atoms): 6 s on 4 vCPUs (AMD EPYC).", "Our DFT code, r²SCAN+rVV10 single point (16 atoms, 24 k-points, spin-polarised): 67 s on 4 vCPUs (AMD EPYC).", "Our DFT code, r²SCAN+rVV10 single point, 9 runs: from 13 s (16 atoms, 96 k-points, light settings) to 4.2 min (32 atoms, 48 k-points, spin-polarised, light settings) on 16 vCPUs, summing to 9.4 min.", "Our DFT code, r²SCAN+rVV10 relaxation, 2 runs (16 atoms, 96 k-points, spin-polarised, 8 steps): 1.9 to 2.2 min each on 16 vCPUs (AMD EPYC).", "Our DFT code, r²SCAN+rVV10 single point with band energies (16 atoms, 96 k-points, bands at 108 k-points): 49 s on 16 vCPUs (AMD EPYC).", "Our DFT code, r²SCAN+rVV10 single point with density of states (16 atoms, 54 k-points, 432-point k-mesh for the density of states): 24 s on 16 vCPUs (AMD EPYC).", "Our DFT code, r²SCAN+rVV10+SOC single point with density of states (16 atoms, 54 k-points, 432-point k-mesh for the density of states): 2.1 min on 16 vCPUs (AMD EPYC).", "Together these used 4.6 vCPU-hours."]}}